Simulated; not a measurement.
{"formula": "Na6CuF8", "space_group": "I4/mmm", "property": "orbital make-up of the electronic states", "method": {"name": "r²SCAN+U (U = 3 eV on Cu), with Löwdin's projections of the states", "program": "our DFT code", "known_error": "In our tests on eleven compounds of Cr to Ni, VASP's U, which acts on other orbitals than our DFT code's, gave the d states 1 to 9 points more of the valence edge, in one made the lowest empty state another band's, and moved the d states' centre up by up to 0.4 eV and the anion's p down by up to 0.6 in the five where those were compared, while another choice of orbitals often changes a share by 10 to 60% of itself."}, "notes": ["Our DFT code projects the states on free atoms' orbitals, made orthogonal by Löwdin's method, and our own script averages over energy, so counts and shares are approximate.", "A shell's centre is the mean energy of the middle 80% of its filled states, over all its element's atoms, and its marks are the means around their 10% and 90% points. Its count includes its share of the bonds, so a formally empty shell has one too.", "What a shell has below the lowest energy that is counted, as in the 2s bands of N, O and F, is left out, so its count can be short.", "Energies are from the valence-band top, and states are counted down to −12 eV. A shell may have gaps between its marks, so its centre is a mean and needn't be a level. Weight in a distant band can pull a mark far out, and the centre too.", "The U lowers the filled states of the shell that it acts on and raises the empty ones, so these figures depend on its size.", "The shares of the highest filled and the lowest empty state are means over any states that are degenerate with them. Those within 0.3 eV can differ, since a flatter band nearby can outweigh that state.", "The rest of the states lies in shells that aren't named, such as most elements' outer s, or in no orbital, as between the atoms. Most metals' empty p shells aren't projected on, so their neighbours' counts and shares take in part of that weight.", "The remaining notes are on the crystal's structure and ground state.", "In our tests on five chlorides and bromides, the gap in r²SCAN with a U was up to 1.5 eV too narrow. We have tested no fluoride, whose gap may be several eV too narrow.", "r²SCAN+U can choose the wrong magnetic order, or give one to a crystal that really has none.", "With a U, an order of the d orbitals can distort a crystal far more than it really does."], "caution": "The crystal's structure or ground state is in some doubt; see the notes after the results.", "values": {"filled_shells": {"Cu 3d": {"electrons_per_atom": 9.1, "centre_eV": -3.19, "lower_mark_eV": -5.1, "upper_mark_eV": -0.9}, "F 2p": {"electrons_per_atom": 5.8, "centre_eV": -2.7, "lower_mark_eV": -4.1, "upper_mark_eV": -1.9}}, "shares_within_0.3_eV_of_the_valence_band_top_percent": {"Cu 3d": 52, "F 2p": 47, "the rest": 2}, "shares_within_0.3_eV_of_the_conduction_band_bottom_percent": {"Cu 3d": 79, "F 2p": 18, "the rest": 3}, "shares_of_the_highest_filled_state_percent": {"Cu 3d": 50, "F 2p": 49, "the rest": 1}, "shares_of_the_lowest_empty_state_percent": {"Cu 3d": 80, "F 2p": 15, "the rest": 5}, "other_spins_edge_below_the_valence_band_top_eV": 0.52, "other_spins_edge_above_the_conduction_band_bottom_eV": 2.5, "top_and_bottom_have_opposite_spins": false}, "structure": {"cell": {"a": 6.494, "c": 9.087}, "sites": [["Na", "4c", 0, 0.5, 0], ["Na", "8f", 0.25, 0.25, 0.25], ["Cu", "2a", 0, 0, 0], ["F", "4d", 0, 0.5, 0.25], ["F", "4e", 0, 0, 0.2105], ["F", "8h", 0.2279, 0.2279, 0]], "relaxed_in": "r²SCAN+U (U = 3 eV on Cu)", "starting_structure": "a calculated one, made by putting other elements into a structure from the Materials Project or the Crystallography Open Database and relaxing it with the learned potential PET-OMat"}, "ground_state": {"method": "r²SCAN+U", "program": "our DFT code", "energy_above_hull_meV_per_atom": 12, "magnetic_order": "ferromagnetic", "kind_of_order_is_decided_in_this_method": false}, "notes_on_the_results": {"notes": ["The remaining notes are on the crystal's structure and ground state.", "The crystal's relaxation began in space group Fm-3m with 15 atoms in the primitive cell, and didn't keep that symmetry.", "The magnetic order is undecided, since the lowest states are too close to rank with confidence.", "The gap depends on the order: in r²SCAN+U and on the same k-points, another state, with opposed spins and no net moment, has a gap that is 0.08 eV wider.", "The electrons with a U may settle in several states, and this is the lowest that a search found in this cell."]}, "run_times": {"this_property": ["Our DFT code, r²SCAN+U single point with density of states (15 atoms, 6×6×6 k-mesh, 12×12×12 k-mesh for the density of states, spin-polarised): 45 s on 16 vCPUs (Intel Xeon)."]}}